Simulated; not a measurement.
{"what": "Modifying a surface, as before an etch: added HCl, on bare GaN(10-10)", "coverage": "3 HCl molecules in the cell, which is 3.0 per nm², or 1/2 for each (1×1) cell of the unreconstructed face", "series": "The coverage changes, through 1, 2, 3, 4, 6 and 9 in the cell.", "method": "Plane-wave PAW DFT in our DFT code, with a smooth cutoff centred on 570 eV, a Γ-centred 2×2 mesh, a dipole correction, and Gaussian smearing of 0.02 eV, extrapolated to zero. Slabs and gases were relaxed in r²SCAN+rVV10. RPBE, rev-vdW-DF2 and HSE06 are single points on the r²SCAN+rVV10 structures and lattice, and of those only rev-vdW-DF2 has dispersion. The cell keeps the untreated lattice, so a modified layer can be strained. Energies have no zero-point, thermal or spin–orbit terms, and none is a barrier. Each slab's energy had a search for lower electronic states, spin-polarised ones included (a lighter one in HSE06). Each gas is the lowest of a few shapes, in each functional's own lowest spin, which needn't be the measured ground state.", "starting_surface": "Ga₄₈N₄₈, over 98.6 Å². The slab was cut from the bulk crystal, with 4 bilayers and a bare, relaxed back. The lowest 2 are held.", "search": "Basin hopping with short anneals, on the learned potentials PET-MAD-XS and PET-MAD-S (1.6), which have no spin, tried 8,476 structures, with the added atoms on the surface, in its bonds and beneath it. The lowest structures on like materials and with other added elements were also tried here, first on a learned potential. The surface's own atoms could move, but none was added or lost. A structure didn't count if a molecule had come off (but for a hydride that hydrogen bonds hold), if two like added atoms had bonded, if one lay among the held atoms, or if it stood over 6 Å above the starting top. DFT calculated 16 of them and relaxed 4, with PET-MAD-S choosing the optimiser's steps. The lowest in this cell needn't be the real surface's form, nor one that it can reach.", "known_errors": "This surface's values haven't been checked against measurements. On elemental metals, r²SCAN+rVV10 overbound 14 measured adatoms by a mean 12% of their bonds (0.41 eV), and RPBE erred by 5%. Against nine measured enthalpies of reactions among main-group gases, the bare electronic energies were off by a mean 2% (0.16 eV) in r²SCAN+rVV10, 8% in RPBE, 5% in rev-vdW-DF2 and 2% in HSE06. Against four of tungsten's fluorides, which also lack spin–orbit coupling, r²SCAN+rVV10 overbound by a mean 7% (0.9 eV). Removal energies haven't been checked against measurements, and aren't etch rates. They can jump by several eV between coverages, with how well the hole heals. Of about 1,600 whose remaining atoms another calculation also reached, a fifth were over 10% lower with the rest in its lowest known form. RPBE's removal energies can be far below the others'. In one test each on Si, TiN and HfO₂, relaxing the slabs in RPBE at its own volume raised them by 1, 5 and 19% (up to 0.65 eV), which closed under a fifth of that difference. A second search, twice as hard and from another seed, ended over 0.05 eV a cell above or below the first in 3 of 78 plain overlayers, and in 33 of 76 rebuilt layers. Those 33 differed by a median 3% of the mean reaction energy (0.04 eV), and four by over 10%. On the same structures and one k-point, VASP differed from our DFT code by a mean 0.7% in both 173 reaction energies (0.01 eV) and 100 removal energies (0.03 eV).", "lowest_structure_in_r²SCAN+rVV10": "The added atoms lie on the surface, and break none of its back bonds. Still whole: 0 of the 3 HCl.", "reaction_energies_eV (negative is downhill)": [{"reaction": "HCl(g) → HCl(surface, split or whole)", "mean_from_the_starting_surface": {"r²SCAN+rVV10": -3.22, "RPBE": -2.54, "rev-vdW-DF2": -2.95, "HSE06": -2.99}, "methods_on_its_sign": "they agree", "mean_from_2_to_3_in_the_cell": {"r²SCAN+rVV10": -2.97, "RPBE": -2.27, "rev-vdW-DF2": -2.7, "HSE06": -2.72}}], "taking_off_an_atom": {"about": "The energy to take one atom of the surface into the gas, alone or with ligands from within 5 Å. PET-MAD-S ranked up to 12 unlike atoms that have enough within that reach, mostly with only their own and the nearest others, and DFT relaxed what the easiest of those left behind. That had no further search, so each value is an upper bound on its reaction's energy in this cell. A lone atom was taken from a modified site. Bonds and moves are net changes, since a like atom can drop into the hole. Only these products were tried.", "from_this_surface": [{"leaves_as": "GaCl₃(g)", "its_unpaired_electrons_in_r²SCAN+rVV10": 0, "energy_eV": {"r²SCAN+rVV10": 6.86, "RPBE": 4.78, "rev-vdW-DF2": 6.18, "HSE06": 6.05}, "methods_on_the_sign": "they agree", "bonds_cut": {"Ga–N": 3, "Ga–Cl": 2}, "net_bonds_gained_by_the_rest": {"Ga–N": 1}, "its_ligands": "It had 1 of its 3 ligands, and took 2 from other atoms.", "atoms_tried": 3, "largest_move_of_the_rest_Å": 0.93}, {"leaves_as": "NH₃(g)", "its_unpaired_electrons_in_r²SCAN+rVV10": 0, "energy_eV": {"r²SCAN+rVV10": 6.03, "RPBE": 4.58, "rev-vdW-DF2": 5.52, "HSE06": 5.68}, "methods_on_the_sign": "they agree", "bonds_cut": {"Ga–N": 3, "N–H": 2}, "net_bonds_gained_by_the_rest": {"Ga–N": 1}, "its_ligands": "It had 1 of its 3 ligands, and took 2 from other atoms.", "atoms_tried": 3, "largest_move_of_the_rest_Å": 0.93, "with_the_rest_in_its_lowest_known_form": {"about": "Another calculation reached a lower structure of the remaining atoms, as the surface with N replaced by 3 Cl (1 in the cell). Getting there from this one may take several hops, which weren't calculated.", "energy_eV": {"r²SCAN+rVV10": 5.01, "RPBE": 4.12, "rev-vdW-DF2": 4.68, "HSE06": 4.77}}}]}, "the_modified_layer": {"about": "All in r²SCAN+rVV10, as means over each group. For the surface's own atoms, two numbers are the values before and after the modification. Bonds are judged by distance. A back bond joins two of the starting surface's atoms, other than H and terminal groups, and counts as broken once it's 25% longer or another atom has gone into it. ICOHP (more negative for a stronger covalent bond, and not a bond energy) and the bond order ICOBI come from our DFT code's own, still provisional projection, and compare only between bonds of the same elements. Bader's charges are left out where their basins are in doubt. Löwdin's depend on the projection, and show only trends.", "added_atoms": [{"atoms": "3 Cl, bonded to 1 Ga", "height_over_those_Å": 2.08, "Bader_charge_e": -0.63, "Löwdin_charge_e": -0.27, "Cl–Ga": {"length_Å": 2.172, "ICOHP_eV": -6.92, "ICOBI": 0.86}}, {"atoms": "3 H, bonded to 1 N", "height_over_those_Å": 0.97, "Bader_charge_e": 0.4, "Löwdin_charge_e": 0.33, "H–N": {"length_Å": 1.023, "ICOHP_eV": -8.64, "ICOBI": 0.84}}], "lowest_and_highest_added_atom_over_the_starting_top_Å": [0.93, 2.16], "mean_distance_to_the_nearest_like_added_atom_Å": {"H": 3.85, "Cl": 4.24}, "the_surface's_atoms": [{"atoms": "3 Ga, bonded to 1 Cl of the added atoms", "rise_Å": 0.29, "Bader_charge_e": [1.55, 1.68], "change_of_Löwdin_charge_e": -0.09, "back_bonds_an_atom": {"before": 3.0, "kept": 3.0}, "kept_back_bonds": {"to": "N", "length_Å": [1.867, 1.94], "ICOHP_eV": [-6.69, -5.49], "ICOBI": [0.85, 0.646]}}, {"atoms": "3 N, bonded to 1 H of the added atoms", "rise_Å": -0.04, "Bader_charge_e": [-1.59, -1.5], "change_of_Löwdin_charge_e": 0.04, "back_bonds_an_atom": {"before": 3.0, "kept": 3.0}, "kept_back_bonds": {"to": "Ga", "length_Å": [1.858, 1.938], "ICOHP_eV": [-7.05, -5.61], "ICOBI": [0.867, 0.645]}}], "broken_back_bonds_in_the_cell": 0}, "levels_eV": {"about": "The edges are the highest filled and lowest empty levels on the mesh, from the vacuum over the top face. The whole slab's are often states of its untreated back, so the upper half's take only levels with a third or more of their weight above about the starting slab's middle, and can jump by 1 eV or more as a level crosses that share. They are a thin slab's, which may be surface states, and aren't the bulk's ionisation energy or electron affinity.", "edges": {"r²SCAN+rVV10": {"before": {"whole_slab": [-5.87, -3.91], "upper_half": [-5.87, -3.91]}, "after": {"whole_slab": [-7.0, -4.87], "upper_half": [-7.0, -4.08]}}, "HSE06": {"before": {"whole_slab": [-6.27, -3.46], "upper_half": [-6.27, -3.46]}, "after": {"whole_slab": [-7.53, -4.54], "upper_half": [-7.53, -3.75]}}}, "rise_of_the_vacuum_level_over_the_held_atoms'_potential": {"r²SCAN+rVV10": 1.1, "RPBE": 1.14, "rev-vdW-DF2": 1.02, "HSE06": 1.22}}, "other_structures": {"others_that_r²SCAN+rVV10_relaxed_to_within_0.01_to_0.2_eV_a_cell": 1, "some_with_other_sites_or_bonds (which needn't be the next lowest)": [{"r²SCAN+rVV10_energy_above_this_one_eV_a_cell": 1.27, "added_atoms": "3 H bonded to 1 N; 2 Cl bonded to 1 Ga; 1 Cl bonded to 2 Ga. Broken bonds of the surface's own: 1."}]}, "structure": {"about": "Relaxed in r²SCAN+rVV10, in Cartesian Å, and without its 48 deepest atoms.", "cell": [[10.845, 0.0, 0.0], [-4.937, 9.095, 0.0], [0.0, 0.0, 29.0]], "added": ["Cl 6.22 5.82 13.30", "Cl 0.91 8.56 13.23", "Cl 2.99 3.84 13.23", "H 4.68 8.02 12.08", "H 4.34 1.99 12.06", "H 1.87 6.53 12.06"], "others": ["Ga 5.77 6.05 11.20", "Ga 2.95 4.53 11.17", "Ga 5.42 0.01 11.16", "N 1.71 0.19 11.12", "N -0.76 4.74 11.12", "N 4.81 7.76 11.10", "N 4.50 1.70 11.10", "N 2.04 6.24 11.09", "N 7.28 3.22 11.08", "Ga -2.38 7.69 10.90", "Ga 0.11 3.17 10.89", "Ga 8.13 1.65 10.86", "Ga -2.46 4.55 10.34", "Ga 0.05 0.00 10.28", "Ga 2.75 1.50 10.28", "N 4.65 4.76 10.27", "Ga 5.60 3.07 10.27", "Ga 0.28 6.05 10.27", "N -0.91 1.69 10.26", "N -0.59 7.78 10.25", "N 7.44 6.25 10.23", "Ga 3.11 7.58 10.23", "N 7.11 0.18 10.22", "N 1.88 3.23 10.21", "Ga 4.35 5.31 8.41", "N 3.42 7.02 8.40", "N 6.20 8.53 8.40", "N 3.10 0.97 8.40", "N -2.17 4.00 8.40", "N 5.86 2.48 8.40", "N 0.63 5.52 8.40", "Ga -0.91 8.35 8.38", "Ga 7.13 6.82 8.38", "Ga 1.56 3.81 8.36", "Ga 6.79 0.77 8.36", "Ga -1.24 2.30 8.35", "Ga 6.98 3.79 7.51", "Ga -1.08 5.31 7.50", "Ga 1.40 0.76 7.50", "Ga 4.51 8.34 7.49", "Ga 4.18 2.29 7.49", "Ga 1.72 6.83 7.49", "N 8.51 0.96 7.48", "N -2.01 7.03 7.48", "N 6.04 5.50 7.48", "N 0.47 2.47 7.48", "N 3.26 4.00 7.48", "N 0.79 8.54 7.47"]}, "beyond_DFT": {"method": "The RPA is exact exchange and the random-phase approximation's correlation on PBEsol's orbitals, in our DFT code, as single points without spin on the r²SCAN+rVV10 structures, and rSE adds renormalised single excitations. The slabs have one shifted k-point, or 2×2 where that needed a large correction, and 10 Å or more of vacuum, and the response a cutoff of 200 eV, with our DFT code's own corrections for the mesh and that cutoff. A 2×2 mesh moved three such energies by at most 2%, and six with large corrections by 1 to 22% (about 0.02 eV at most). 400 eV moved three on Si(100) by about 1%. These values haven't been checked against measurements.", "k_mesh": "1×1", "reaction": "HCl(g) → HCl(surface, split or whole)", "mean_from_the_starting_surface_eV": {"RPA": -3.02, "RPA+rSE": -3.02}}, "run_times": ["r²SCAN+rVV10 relaxation of the starting surface in our DFT code, with other functionals' single points (96 atoms): 776 s on 16 vCPUs (AMD EPYC).", "r²SCAN+rVV10 relaxations of a gas in our DFT code, with other functionals' single points, 3 runs (2 to 4 atoms): 56 to 291 s each on 8 vCPUs (AMD EPYC).", "relaxations with the treatment undone, on the learned potential PET-MAD-S (1.6): 45 s on 16 vCPUs (Intel Xeon).", "HSE06 single points in our DFT code, from r²SCAN+rVV10's states, 2 runs (96 to 102 atoms): 29 to 83 s each on one H100.", "basin hopping on the learned potentials PET-MAD-XS and PET-MAD-S (1.6), 2 runs (102 atoms): 1,119 to 1,303 s each on 16 vCPUs (Intel Xeon).", "r²SCAN+rVV10 relaxations of a coverage's candidates in our DFT code, with other functionals' single points (102 atoms): 2,068 s on 16 vCPUs (Intel Xeon).", "relaxations with a learned potential, and not DFT, 2 runs (102 atoms): 1 s each on one shared H100.", "r²SCAN+rVV10 relaxations of the surfaces that products leave behind, in our DFT code, with other functionals' single points (98 atoms): 3,380 s on 16 vCPUs (Intel Xeon).", "the RPA on PBEsol's orbitals, in our DFT code, 3 runs (2 to 102 atoms): 12 to 39 s each on one H100."]}